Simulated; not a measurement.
{"formula": "LaAg2BiO2S2", "space_group": "P4mm", "property": "electric field gradients and quadrupole couplings", "method": {"name": "r²SCAN", "program": "dft", "known_error": "In our tests on 74 crystals, 83 quadrupole couplings of various elements lay typically 10% from the measured ones, and within 25% four times in five, though small ones can be far off."}, "notes": ["The gradients are for atoms at rest. Vzz is the tensor's principal value of largest size. A coupling is the size of eQVzz/h, for the isotope's tabulated quadrupole moment Q (Stone, IAEA, INDC(NDS)-0833, 2021, and for Bi arXiv:2503.19488). A site's number counts its element's sites in the structure's order. The gradients are calculated with harder PAW data than usual, which can change the gradients at elements other than Bi by about a tenth.", "Spin–orbit coupling is left out, which can move the gradients at and beside Bi. In our tests it moved some heavy elements' by next to nothing, and Bi's in Bi₂Se₃ by over half.", "The remaining notes are on the crystal's structure and ground state.", "r²SCAN puts Cu's and Ag's filled d levels too high, so such a compound's gap is typically 0.6 to 1.1 eV too narrow, and can close.", "With spin–orbit coupling a gap in r²SCAN is usually too narrow, so it needn't be nearer the real one than the gap without."], "caution": "Some of these results are doubtful; see the notes after them.", "structure": {"cell": {"a": 4.009, "c": 9.15}, "sites": [["Ag", "2c", 0.5, 0, 0], ["La", "1a", 0, 0, 0.3606], ["Bi", "1b", 0.5, 0.5, 0.6311], ["O", "2c", 0.5, 0, 0.5055], ["S", "1a", 0, 0, 0.8138], ["S", "1b", 0.5, 0.5, 0.2036]], "relaxed_in": "r²SCAN", "starting_structure": "a calculated one from the Open Quantum Materials Database"}, "values": {"sites": {"Ag": {"Vzz_1e21_V_per_m2": 3.5, "asymmetry": 0.32}, "La": {"Vzz_1e21_V_per_m2": 5.86, "asymmetry": 0.0, "isotope": "139La", "quadrupole_coupling_size_MHz": 29.2, "highest_NQR_line_MHz": 6.25}, "Bi": {"Vzz_1e21_V_per_m2": -10.1, "asymmetry": 0.0, "Vzz_axis": "along c", "isotope": "209Bi", "quadrupole_coupling_size_MHz": 103, "highest_NQR_line_MHz": 17.2}, "O": {"Vzz_1e21_V_per_m2": 5.62, "asymmetry": 0.82, "isotope": "17O", "quadrupole_coupling_size_MHz": 3.48, "highest_NQR_line_MHz": 0.948}, "S1": {"Vzz_1e21_V_per_m2": 3.96, "asymmetry": 0.0, "isotope": "33S", "quadrupole_coupling_size_MHz": 6.65, "highest_NQR_line_MHz": 3.32}, "S2": {"Vzz_1e21_V_per_m2": 3.86, "asymmetry": 0.0, "isotope": "33S", "quadrupole_coupling_size_MHz": 6.48, "highest_NQR_line_MHz": 3.24}}}, "ground_state": {"method": "r²SCAN", "program": "dft", "energy_above_hull_meV_per_atom": 48, "magnetic_order": "none"}, "notes_on_the_results": {"notes": ["By Löwdin's projections, Bi's p orbital along the axis of Vzz holds 0.62 electrons, and the two across it 0.55 each on average. These counts move charge from anions to cations, so they compare only between sites with like neighbours, and to about 0.03 electron. In our tests an imbalance of under 0.2 electron followed the gradient poorly.", "Where the asymmetry is near 1, Vzz's sign and axis say little."]}, "run_times": {"this_property": ["r²SCAN single point with electric field gradients (8 atoms, 256 k-points, 800 eV cutoff): 27 s on 4 vCPUs (AMD EPYC).", "r²SCAN single point (8 atoms, 256 k-points): 11 s on 4 vCPUs (AMD EPYC).", "Together these used 2.5 vCPU-minutes."]}}